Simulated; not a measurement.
{"formula": "Cs2KSmCl6", "space_group": "Fm-3m", "property": "phonon spectrum", "method": {"name": "harmonic phonons by finite displacements in r²SCAN+rVV10", "program": "Our DFT code for the forces and phonopy 4.13 for the interpolation, with our own scripts for the force constants and sums", "known_error": "In our tests of r²SCAN, 11 of 136 crystals with a measured structure had an imaginary mode, and in 7 crystals whose lowest mode was at 20i to 73i cm⁻¹, VASP's lay within 9 cm⁻¹ of it."}, "notes": ["The force constants are from frozen waves at 6 distinct wavevectors, on a superlattice that is at least 22 Å across.", "The LO–TO splitting is from Born charges and ε∞ found by perturbation theory in our DFT code with r²SCAN.", "The optical frequencies at Γ are without the shift of the longitudinal modes.", "The zone's boundary is listed only where a wave doubles the cell.", "The dispersion's lines are in the reciprocal axes of the conventional cell, and run from Γ up to the wave that doubles the primitive cell. A point with * is interpolated, which is least sure for the lowest branches, and can make a real mode imaginary. At ζ = 0 the longitudinal modes have their shift for that direction.", "A negative frequency is an imaginary one.", "Our tests of these vibrations against measurement had no crystal with a partly filled 4f shell in the core.", "The remaining notes are on the crystal's structure and ground state.", "A real form can lie above another if it is made at high pressure or temperature. DFT can also misrank two forms, as r²SCAN puts rutile above anatase, and hcp Co above bcc.", "Sm is calculated as trivalent, with its 4f electrons held in the core, so their moment and levels are left out. Its PAW file is pslibrary's, regenerated with an added f projector that was set by agreement with VASP.", "Sm's empty 4f level may really lie below the conduction band, and narrow the gap.", "The gap in r²SCAN+rVV10 is usually too narrow, unless a real 4f level lies inside it."], "caution": "Some of these results are doubtful; see the notes after them.", "structure": {"cell": {"a": 11.189}, "sites": [["Cs", "8c", 0.25, 0.25, 0.25], ["K", "4a", 0, 0, 0], ["Sm", "4b", 0.5, 0.5, 0.5], ["Cl", "24e", 0.2613, 0, 0]], "relaxed_in": "r²SCAN+rVV10", "starting_structure": "a calculated one from the Materials Project"}, "values": {"has_imaginary_modes": true, "most_imaginary_frequency_cm-1": -47, "most_imaginary_at": "Γ", "highest_frequency_cm-1": 305, "optical_frequencies_at_gamma_cm-1": [-47, -47, -47, 26, 26, 26, 26, 26, 26, 41, 41, 41, 79, 79, 79, 101, 101, 101, 167, 167, 167, 251, 251, 268, 268, 268, 296], "highest_longitudinal_frequency_at_gamma_cm-1": 299, "frequencies_at_zone_boundary_cm-1": {"X": [-46, 7, 7, 14, 14, 23, 24, 24, 28, 28, 40, 46, 48, 51, 51, 83, 83, 89, 89, 96, 108, 168, 168, 173, 251, 268, 268, 270, 271, 294], "L": [-36, -31, -31, 22, 22, 26, 26, 27, 30, 34, 34, 35, 58, 58, 63, 95, 95, 102, 102, 106, 114, 144, 144, 149, 257, 257, 266, 266, 292, 305]}, "dispersion_cm-1": {"(ζ, 0, 0)": {"ζ = 0": [-47, -47, -47, 0, 0, 0, 26, 26, 26, 26, 26, 41, 41, 41, 48, 79, 79, 101, 101, 101, 104, 167, 167, 168, 251, 251, 268, 268, 296, 299], "ζ = 1/2": [-47, -35, -35, 15, 15, 22, 22, 25, 29, 29, 36, 45, 46, 46, 65, 80, 80, 97, 97, 105, 113, 146, 168, 168, 251, 260, 268, 268, 287, 299], "ζ = 1": [-46, 7, 7, 14, 14, 23, 24, 24, 28, 28, 40, 46, 48, 51, 51, 83, 83, 89, 89, 96, 108, 168, 168, 173, 251, 268, 268, 270, 271, 294]}, "(ζ, ζ, 0)": {"ζ = 0": [-47, -47, -47, 0, 0, 0, 26, 26, 26, 26, 26, 41, 41, 41, 48, 79, 79, 101, 101, 101, 104, 167, 167, 168, 251, 251, 268, 268, 296, 299], "ζ = 1/2": [-36, -33, -32, 21, 22, 23, 23, 27, 31, 31, 33, 47, 48, 56, 61, 81, 96, 98, 102, 103, 113, 144, 147, 169, 256, 257, 266, 268, 288, 302], "ζ = 1": [-46, 7, 7, 14, 14, 23, 24, 24, 28, 28, 40, 46, 48, 51, 51, 83, 83, 89, 89, 96, 108, 168, 168, 173, 251, 268, 268, 270, 271, 294]}, "(ζ, ζ, ζ)": {"ζ = 0": [-47, -47, -47, 0, 0, 0, 26, 26, 26, 26, 26, 41, 41, 41, 48, 79, 79, 101, 101, 101, 104, 167, 167, 168, 251, 251, 268, 268, 296, 299], "ζ = 1/4*": [-43, -41, -41, 21, 21, 25, 25, 25, 31, 32, 32, 37, 49, 49, 54, 88, 88, 99, 99, 103, 109, 157, 157, 159, 255, 255, 266, 266, 293, 303], "ζ = 1/2": [-36, -31, -31, 22, 22, 26, 26, 27, 30, 34, 34, 35, 58, 58, 63, 95, 95, 102, 102, 106, 114, 144, 144, 149, 257, 257, 266, 266, 292, 305]}}, "density_of_states": {"bin_width_cm-1": 20, "percent_of_modes": [2, 25, 13, 1, 13, 7, 0, 5, 5, 0, 0, 0, 5, 9, 4, 2], "percent_imaginary": 9.9}, "mean_frequency_cm-1": null, "zero_point_energy_meV_per_atom": null, "vibrational_entropy_J_per_K_mol_atoms": null, "isochoric_heat_capacity_J_per_K_mol_atoms": null}, "ground_state": {"method": "r²SCAN+rVV10", "program": "our DFT code", "energy_above_hull_meV_per_atom": 24, "magnetic_order_without_4f_moments": "none"}, "notes_on_the_results": {"notes": ["There are imaginary modes at 6 of the 6 wavevectors that were calculated. The lowest calculated mode is 47i cm⁻¹ at Γ. It has 100% of its kinetic energy on Cl. Cl moves furthest. So the crystal would distort at 0 K, unless zero-point motion prevents it. Heat can make such a structure stable, which harmonic phonons can't show.", "The sums over the modes don't count as values, since they need every mode to be real. With every imaginary mode, which is 9.9% of all, taken as a real one of the same size, the sums over the zone give a mean frequency of 107 cm⁻¹, a zero-point energy of 19.8 meV per atom, and at 298 K an entropy of 51.9 and a heat capacity of 24.0 J/(K·mol of atoms). The lowest gap in the spectrum runs from 65 to 79 cm⁻¹.", "The remaining notes are on the crystal's structure and ground state.", "Another structure of this formula, one from Alexandria in space group P2_1/c, lies 15 meV per atom below the crystal."]}, "run_times": {"this_property": ["Our DFT code, r²SCAN+rVV10 single point, 5 runs (10 atoms, 32 k-points): 11 to 23 s each on 4 vCPUs, summing to 87 s.", "Our DFT code, r²SCAN+rVV10 single point, 20 runs: from 10 s (20 atoms, 16 k-points) to 25 s (40 atoms, 8 k-points) on 16 vCPUs, summing to 5.6 min.", "Our DFT code, r²SCAN DFPT permittivity and Born charges with their ground state (10 atoms, 3×3×3 k-mesh, 4×4×4 k-mesh for the field's response in a reduced basis, 8×8×8 k-mesh for the sum of the electric susceptibility): 2.3 min on 4 vCPUs (AMD EPYC).", "phonopy, phonon spectrum and thermal properties from given force constants (10 atoms): 2 s on 4 vCPUs (Intel Xeon).", "phonopy, phonon density of states from given force constants (10 atoms): 2 s on 4 vCPUs (Intel Xeon).", "phonopy, phonon dispersion from given force constants (10 atoms): 1 s on 4 vCPUs (Intel Xeon).", "Together these used 1.8 vCPU-hours."]}}